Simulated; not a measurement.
{"formula": "FeTc3O12", "space_group": "R3c", "property": "magnetic ground state among collinear orders", "method": {"name": "r²SCAN", "program": "dft", "known_error": "On insulators without a U in our tests, it told rightly whether a magnet has a net moment or is an antiferromagnet in 124 of 135, missed measured ordered moments by 0.4 μB on average, and gave an order to 9 of 22 that really have none. Its competing phases and elements may have used any of our builds. Put on one zero, their energies agreed within 0.13 meV per atom in nine of ten, but about one magnetic run in fifty ended in another state."}, "notes": ["The moments are spins alone, and a site's is that within a sphere whose radius is about 0.4 of its atom's shortest bond.", "A label such as O1 counts that element's sites, in the structure's order."], "caution": "Some of these results are doubtful; see the notes after them.", "structure": {"cell": {"a": 8.497, "c": 27.601}, "sites": [["Fe", "6a", 0, 0, 0], ["Tc", "18b", 0.0097, 0.3043, 0.0904], ["O", "18b", 0.0754, 0.218, 0.0414], ["O", "18b", 0.1915, 0.3936, 0.2913], ["O", "18b", 0.1748, 0.4206, 0.4029], ["O", "18b", 0.1993, 0.4511, 0.1252]], "relaxed_in": "r²SCAN", "starting_structure": "a calculated one from the Alexandria database"}, "values": {"magnetic_order": "antiferromagnetic", "kind_of_order_is_decided_in_this_method": true, "net_moment_μB_per_formula_unit": 0.0, "site_moments_μB": {"Fe": [3.89, -3.89], "O1": [0.06, -0.06], "O4": [0.07, -0.07]}, "list_of_orders": [{"order": "the ground state's order (spins opposed in all of the Fe–Fe pairs at 6.72 Å)", "energy_meV_per_magnetic_atom": -6.5}, {"order": "spins opposed in 2/3 of the Fe–Fe pairs at 6.72 Å", "energy_meV_per_magnetic_atom": -4.3}, {"order": "spins opposed in half of the Fe–Fe pairs at 6.72 Å", "energy_meV_per_magnetic_atom": -3.3}, {"order": "spins opposed in 1/3 of the Fe–Fe pairs at 6.72 Å", "energy_meV_per_magnetic_atom": -2.2}, {"order": "parallel spins", "energy_meV_per_magnetic_atom": 0}]}, "ground_state": {"method": "r²SCAN", "program": "dft", "energy_above_hull_meV_per_atom": 0}, "notes_on_the_results": {"notes": ["By their coarse meshes of k-points, the list's energies can be several meV off.", "Spins are opposed in all of the Fe–Fe pairs at 6.72 Å and in none at 8.50 Å. The spins form alternating (001) layers, 4.6 Å apart. With its spins parallel, the net moment is 5.00 μB per formula unit, which counts the spin outside the spheres too.", "This is the lowest state found from six collinear starts. The list's distances and energies, per Fe, are from rougher runs with fewer k-points, on the structure relaxed from parallel spins. With the full k-points, and relaxed only where that promised a gain, this state lies 6.4 meV per Fe below parallel spins. Relaxing this order promised next to no gain, so its structure is the one to which the parallel start relaxed. The list leaves out the state without moments, which lies at +2166.", "Without a U, the gap in r²SCAN of a compound with moments on an open d shell can be several times too narrow."]}}